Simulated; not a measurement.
{"formula": "KCaCdBr5", "space_group": "C2/c", "property": "spin–orbit splittings at the band edges", "method": {"name": "r²SCAN with spin–orbit coupling", "program": "dft", "known_error": "In our tests on 11 semiconductors with no atom heavier than tellurium, r²SCAN's split-off energies were typically 5% under the measured ones (in Carrier and Wei, arXiv:cond-mat/0403409), while its gaps are usually too narrow, and its spin splittings have had only one test against measurement (Sakano et al., arXiv:1205.3005)."}, "notes": ["The bands, and so the gap, were made self-consistent with spin–orbit coupling, with no atom moved.", "The crystal has an inversion, which with time reversal keeps every level twofold, so no band's spins are split.", "The remaining notes are on the crystal's structure and ground state.", "The gap of a halide in r²SCAN+rVV10 is typically 25 to 35% too narrow, by our tests."], "values": {"r²SCAN_gap_without_the_coupling_eV": 3.92, "r²SCAN_gap_with_the_coupling_eV": 3.82, "valence_top_at": "Γ", "conduction_bottom_at": "Γ", "valence_spin_splitting_meV": 0, "valence_spin_splitting_coefficient_α_eV_Å": 0, "conduction_spin_splitting_meV": 0, "conduction_spin_splitting_coefficient_α_eV_Å": 0}, "structure": {"cell": {"a": 9.327, "b": 12.521, "c": 10.224, "beta": 112.34}, "sites": [["K", "4e", 0, 0.3495, 0.25], ["Ca", "4a", 0, 0, 0], ["Cd", "4e", 0, 0.682, 0.25], ["Br", "4e", 0, 0.0903, 0.25], ["Br", "8f", 0.1323, 0.2065, 0.6142], ["Br", "8f", 0.1808, 0.4393, 0.9556]], "relaxed_in": "r²SCAN+rVV10", "starting_structure": "a calculated one from the Alexandria database"}, "ground_state": {"method": "r²SCAN+rVV10", "program": "dft", "energy_above_hull_meV_per_atom": 58, "magnetic_order": "none"}, "notes_on_the_results": {"notes": ["Without the coupling, neither edge is a threefold level that lies clear of the other bands, so no split-off energy is given."]}, "run_times": {"this_property": ["r²SCAN single point (16 atoms, 3×3×3 k-mesh): 19 s on 4 vCPUs (Intel Xeon).", "r²SCAN single point (16 atoms, 84 k-points): 18 s on 16 vCPUs (Intel Xeon).", "r²SCAN single point with band energies (16 atoms, 3×3×3 k-mesh, bands at 51 k-points): 17 s on 16 vCPUs (Intel Xeon).", "r²SCAN single point with band energies (16 atoms, 3×3×3 k-mesh, bands at 5 k-points): 20 s on 4 vCPUs (Intel Xeon).", "r²SCAN+SOC single point with band energies (16 atoms, 3×3×3 k-mesh, with a search for the band edges over many further k-points): 20 s on 16 vCPUs (Intel Xeon).", "Together these used 17 vCPU-minutes."]}}